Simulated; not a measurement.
{"formula": "La2FeAgC", "space_group": "P4/mmm", "property": "magnetic moments under pressure", "method": {"name": "r²SCAN, from cells of slightly less and more volume with the shape and atoms relaxed, at 0 K", "program": "dft", "known_error": "In our tests of r²SCAN on three strongly magnetic metals, the net moment's fall with pressure was within 12% of the measured one in two of them, but three times too small in YFe₂, and in 29 crystals whose d ln m/d ln V was 1 or more, another meta-GGA found no magnetic order in half, and typically differed by a factor of two in the rest."}, "notes": ["The remaining notes are on the crystal's structure and ground state.", "r²SCAN puts the magnetic metals Cr, Fe and Co too low in energy beside many of their compounds, so one that has been made can seem unstable, most of all where that element is among its competing phases.", "r²SCAN can give a metal moments that are too large, or that the real one lacks, and can choose the wrong order."], "values": {"log_moment_slope_with_log_volume": 1.04, "hydrostatic_bulk_modulus_GPa": 78.1}, "structure": {"cell": {"a": 5.385, "c": 3.777}, "sites": [["La", "2e", 0, 0.5, 0.5], ["Fe", "1a", 0, 0, 0], ["Ag", "1c", 0.5, 0.5, 0], ["C", "1b", 0, 0, 0.5]], "relaxed_in": "r²SCAN", "starting_structure": "a calculated one from the Open Quantum Materials Database"}, "ground_state": {"method": "r²SCAN", "program": "dft", "energy_above_hull_meV_per_atom": 22, "magnetic_order": "antiferromagnetic"}, "notes_on_the_results": {"notes": ["With 2% less and more volume (steps of 0.02 in ln V), and the shape and atoms relaxed, in the same magnetic order, the pressure changes by +1.63 and −1.50 GPa, which is a bulk modulus of 78.1 GPa. Each 1% of volume changes a by 0.36% and c by 0.28%.", "The integral of the spin density's size, which is 0.62 μB per atom, changes by −2.10% when squeezed and by +2.05% when stretched, so d ln m/d ln V is 1.04."]}, "run_times": {"this_property": ["r²SCAN relaxation in a fixed cell, 5 runs (10 atoms, 392 k-points, spin-polarised, 1 step): 8 to 20 s each on 16 vCPUs, summing to 73 s."]}}